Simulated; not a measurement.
{"formula": "MgZn7O8", "space_group": "P3m1", "property": "point defect", "of": {"defect": "Ce on Zn's site", "site": ["Zn", "1b", "1/3", "2/3", 0.4987]}, "method": {"name": "HSE06 supercell at one k-point, with the atoms held where r²SCAN left them after a search in PBEsol, and corrected for its size", "program": "VASP 6.6.1, with our DFT code for the band gap and the permittivities, and pydefect 0.10.1 for the correction", "known_error": "Levels of a 4f shell weren't checked against measurement, but in r²SCAN Eu's lay 1.1 and 2.9 eV nearer the valence band, in two crystals, than an empirical model of spectra puts them."}, "notes": ["The remaining notes are on the crystal's structure and ground state.", "The gap of an oxide of Zn, Cd, In or tetravalent Sn in r²SCAN is often half the real one."], "caution": "Some of these results are doubtful; see the notes after them.", "values": {"stable_charges": null, "transition_levels": null}, "structure": {"cell": {"a": 6.478, "c": 5.199}, "sites": [["Mg", "1a", 0, 0, 0], ["Zn", "1b", "1/3", "2/3", 0.4987], ["Zn", "3d", 0.5007, 0.4993, 0.998], ["Zn", "3d", 0.8332, 0.1668, 0.5005], ["O", "1a", 0, 0, 0.3792], ["O", "1b", "1/3", "2/3", 0.8799], ["O", "3d", 0.5001, 0.4999, 0.3796], ["O", "3d", 0.8342, 0.1658, 0.8809]], "relaxed_in": "r²SCAN", "starting_structure": "a calculated one from the Materials Project"}, "ground_state": {"method": "r²SCAN", "program": "our DFT code", "energy_above_hull_meV_per_atom": 12, "magnetic_order": "none"}, "notes_on_the_results": {"notes": ["Charges from +2 to −2 were calculated, in a supercell of 96 atoms whose images lie 10.4 Å apart. There, at one mean-value k-point, away from Γ, VASP relaxed 19 defect structures with PBEsol, and then, with r²SCAN, the best at each charge that the defect held. A relaxation stops, often at its first step in the second functional, once it is predicted to gain under 4 meV more in the first or 8 meV in the second, and that gain is counted. One that runs out of steps may have up to 50 meV left. The size correction (after Kumagai and Oba) uses a static permittivity of 8.2 to 9.1 by axis. Of three sites it is on the one that is lowest at a charge of +2, by 0.11 and 0.13 eV in PBEsol. Its other charges were started only there, and on another site its levels may differ.", "VASP then ran HSE06 on three of the defect's structures and on the perfect cell, with the atoms held. Those are the states that were stable in r²SCAN or might become so, and the hybrid hasn't tested any other charge. The valence-band top is the perfect cell's highest level, moved by r²SCAN's step from its k-point to the true top, and the gap of 2.8 eV is HSE06's by our DFT code.", "Its levels in HSE06 aren't settled, since not every run finished soundly.", "Counting from the valence-band top, the study from r²SCAN's energies, in the same gap, has (+2/+1) at 1.71 eV; (+1/0) not settled.", "These further numbers aren't settled. By HSE06's own states, at +2 and +1, (+2/+1) lies 1.28 eV above the valence-band top."]}, "run_times": {"this_property": ["Our DFT code, r²SCAN single point (16 atoms, 60 k-points): 10 s on 4 vCPUs (Intel Xeon 6975P-C).", "Our DFT code, HSE06 single point (16 atoms, 60 k-points): 25 s on 16 vCPUs (AMD EPYC).", "Our DFT code, r²SCAN single point with band energies (16 atoms, 150 k-points, bands at 4 k-points): 10 s on 4 vCPUs (AMD EPYC).", "Our DFT code, r²SCAN DFPT Γ-point phonons, permittivity and Born charges with their ground state (16 atoms, 150 k-points, further k-points of its own for the field's response): 1.8 min on 16 vCPUs (Intel Xeon).", "pydefect, finite-size charge corrections, 17 runs: 2 to 4 s each on 4 vCPUs (AMD EPYC), summing to 47 s.", "Its runs, timed or not, include those on the perfect crystal, and the semilocal search for the defect's structures."]}}